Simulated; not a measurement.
{"material": "amorphous SiO₂/largely crystalline HfO₂ with an oxide layer of 50% Ga and 50% V", "family": "dipole layers between amorphous silica and largely crystalline hafnia", "design": {"dopant": "V", "codopant": "Ga", "share": 50}, "added_cations_1e14_per_cm2": {"Ga": 3.63, "V": 3.63}, "method": "Learned potentials made this structure. NEP89 quenched the two films, and PET-MAD relaxed them, and then, with every mass set to 25 u, melted the middle of the stack at 5000 K, held it at 3200 K for 4.5 ps, cooled it to 1400 K in 9 ps and then to 100 K, and relaxed it. r²SCAN at 500 eV (PAW, Γ point, dipole correction) then relaxed it for up to 12 steps, towards 0.12 eV/Å. Atoms tagged 0 stayed where the potentials put them, and those tagged 2 moved as one body. The undoped stacks' and crystalline oxides' values were calculated beforehand in the DFT code, with the same PAW files. A threshold shift is the vacuum step of a blank, which is the same stack with a layer of HfO₂, less this stack's.", "check_against_measurements": "This method missed its check: for six elements, differences between mean shifts were 0.32 V off, where 0.25 was allowed and predicting no change gives 0.44. That supports a large change's direction, and not its size. The other quantities are unchecked. No measured shift was compared for Ga. No measured shift was compared for V.", "limits": "There is no silicon channel, gate metal or fixed charge, and the layer was put at the interface by hand. The potentials have no explicit long-range electrostatics. PET-MAD's energies favour large dipoles more than r²SCAN's do, so it probably exaggerates differences between layers. The slab's free faces can set its gap. The melt's height is fixed by an assumed volume for each oxide, which the added thickness mostly repeats.", "note": "This is one small glass. Its step scatters from glass to glass by 0.6 to 1.2 V, depending on the layer, so only the mean of many is a prediction. A state's shares are as the DFT code divides it among the atoms, and another division would give other shares.", "zero_of_the_shifts": "The blank only adds HfO₂ to HfO₂, which should shift nothing, yet its vacuum step lies 0.26 ± 0.05 V from that of the stack with no layer, for an unknown cause. So the zero of these shifts is unsure by about that much, and those from the blank were mostly more negative than the measured ones. This layer's mean shift is negative from the blank and positive from the stack with no layer, so the calculation doesn't show which way it moves a threshold.", "threshold_shift_of_all_cells_V": {"mean": -0.063, "standard_error": 0.073, "cells": 124, "mean_from_the_stack_with_no_layer": 0.216}, "r2SCAN": {"vacuum_step_hafnia_less_silica_eV": 0.021, "slab_gap_eV": 1.143, "highest_filled_state_shares": {"Si": 0.0, "O": 0.95, "Hf": 0.05, "V": 0.0, "Ga": 0.0}, "lowest_empty_state_shares": {"Si": 0.0, "O": 0.26, "Hf": 0.03, "V": 0.71, "Ga": 0.01}, "threshold_shift_V": -1.637, "largest_force_left_eV_per_angstrom": 0.092, "dopants": {"Ga": {"effective_coordination_number": 4.22, "oxygen_bond_angstrom": 1.869, "share_of_its_oxygens_on_Si": 0.2, "share_of_its_oxygens_on_Hf": 0.53}, "V": {"effective_coordination_number": 3.98, "oxygen_bond_angstrom": 1.719, "share_of_its_oxygens_on_Si": 0.0, "share_of_its_oxygens_on_Hf": 0.69}}, "Si_O_Si_bridges": 46, "oxygens_on_one_Si": 4, "O_O_bonds": 0}, "structure_from_the_learned_potentials": {"cell_angstrom": [10.5, 10.5, 29.0], "elements": "Si O Si O O O O O O Si O O O O Si Si O Si O Si O O O O Si O Si Si O O Si O O Si Si Si O O O Si O Si O O O Si Si Si Si O O O O O O O O O O O Si Si O O Si O O Si O O O O Hf O O O O O O O O O O O Hf Hf Hf O Hf O O O O O Hf Hf O O Hf O Hf O O O Hf O O O O Hf Hf O O Hf O O O O Hf Hf O O Hf Hf O O Hf O O Hf O O O Hf Hf O O O Hf O Hf O Hf O O O O O O V Ga V V O Ga O O O Ga O O Ga O V O O O O", "tags": "111010101100101011100001100001100000100110101101111001101110001000011100111121222112111212221112212122221211222122212111211211122111122112212222111111111111111111111111", "positions_angstrom": [[5.091, 9.478, 11.444], [0.075, 0.933, 10.226], [2.349, 8.665, 11.337], [9.895, 1.526, 6.074], [5.832, 2.798, 12.329], [2.95, 8.216, 5.352], [3.797, 8.688, 12.11], [3.954, 6.67, 8.777], [0.359, 1.406, 12.893], [0.131, 0.309, 11.726], [7.539, 0.433, 5.306], [5.524, 9.154, 5.277], [1.5, 7.295, 11.576], [8.316, 4.594, 7.718], [7.952, 9.275, 11.358], [4.426, 3.384, 8.6], [3.194, 2.362, 12.493], [7.224, 4.496, 8.901], [1.817, 2.817, 10.346], [0.412, 2.685, 6.617], [1.203, 8.597, 7.263], [1.874, 0.763, 8.242], [1.94, 2.366, 6.201], [7.395, 5.93, 9.654], [8.183, 6.117, 11.061], [10.326, 4.081, 6.052], [7.068, 9.426, 5.747], [8.041, 10.284, 8.347], [0.317, 2.795, 8.246], [5.276, 8.744, 9.997], [3.07, 3.418, 11.177], [9.375, 7.399, 7.298], [2.1, 6.208, 6.846], [9.219, 7.242, 5.68], [4.06, 9.236, 6.007], [2.875, 1.327, 7.052], [3.183, 4.821, 11.966], [3.12, 4.274, 8.272], [8.546, 5.795, 5.355], [7.231, 3.423, 11.718], [6.546, 9.49, 12.174], [1.636, 7.568, 6.074], [8.101, 7.672, 11.448], [5.764, 4.244, 8.247], [7.357, 3.365, 10.081], [4.734, 1.623, 12.574], [8.265, 1.59, 6.183], [4.082, 8.276, 9.001], [0.525, 6.709, 10.395], [4.348, 3.153, 10.205], [7.756, 9.972, 9.897], [0.289, 7.352, 5.147], [3.415, 0.221, 6.008], [9.795, 5.814, 10.951], [2.72, 8.778, 9.751], [9.588, 9.929, 8.011], [7.751, 1.205, 17.985], [4.71, 0.553, 11.348], [9.26, 9.971, 12.022], [7.849, 1.303, 7.761], [10.303, 8.498, 8.061], [2.657, 5.803, 8.321], [1.437, 5.862, 9.379], [7.112, 9.356, 7.379], [8.732, 4.411, 6.174], [4.313, 8.902, 7.558], [8.168, 8.371, 5.146], [1.057, 1.806, 9.283], [1.455, 9.891, 11.824], [10.432, 8.013, 9.605], [4.19, 2.051, 7.697], [7.878, 3.098, 5.681], [4.03, 5.669, 13.668], [7.462, 5.035, 12.073], [9.051, 1.03, 14.993], [6.356, 9.543, 15.377], [0.768, 4.158, 23.853], [4.667, 0.896, 13.978], [4.269, 4.159, 23.853], [0.769, 9.408, 23.854], [9.521, 1.749, 21.844], [5.192, 7.516, 16.816], [10.312, 5.955, 15.253], [7.769, 9.407, 23.853], [5.875, 4.799, 19.157], [2.623, 3.761, 17.379], [6.113, 1.058, 19.548], [4.27, 9.407, 23.853], [0.2, 0.008, 15.836], [6.02, 9.725, 22.034], [6.018, 1.752, 21.844], [9.52, 9.724, 22.033], [4.491, 4.402, 17.497], [7.689, 5.246, 20.032], [9.561, 4.846, 19.473], [2.518, 8.257, 23.424], [4.266, 6.967, 23.791], [1.881, 0.855, 15.054], [9.52, 3.008, 23.426], [5.13, 7.384, 13.969], [4.27, 5.592, 22.323], [7.772, 4.158, 23.854], [7.772, 6.966, 23.794], [4.271, 1.718, 23.8], [7.446, 0.618, 16.184], [2.519, 4.476, 22.035], [3.361, 8.248, 18.892], [4.239, 5.647, 20.065], [9.52, 4.472, 22.031], [6.02, 3.007, 23.427], [9.52, 8.256, 23.425], [9.345, 9.358, 19.338], [0.77, 6.966, 23.798], [4.271, 0.345, 22.328], [2.514, 7.003, 21.84], [7.474, 6.939, 15.328], [0.77, 1.717, 23.799], [0.39, 3.546, 14.136], [3.828, 1.151, 15.817], [2.522, 6.493, 19.589], [2.521, 1.755, 21.845], [4.219, 0.604, 20.177], [9.555, 1.031, 19.327], [2.52, 3.009, 23.428], [7.802, 0.526, 20.313], [5.626, 9.97, 18.187], [2.532, 1.609, 19.712], [6.021, 4.475, 22.035], [6.02, 7.0, 21.842], [1.285, 6.974, 16.097], [9.709, 2.982, 19.337], [0.71, 3.42, 16.677], [3.196, 1.724, 17.708], [7.771, 0.342, 22.326], [0.769, 5.594, 22.324], [0.886, 0.623, 20.17], [2.182, 5.873, 17.697], [7.77, 1.716, 23.796], [0.771, 0.344, 22.327], [0.95, 8.744, 15.414], [7.772, 5.591, 22.324], [9.523, 7.0, 21.842], [6.02, 8.257, 23.424], [2.521, 9.728, 22.036], [9.496, 5.122, 17.463], [7.917, 7.372, 18.128], [5.314, 4.612, 14.584], [5.814, 1.96, 16.135], [8.844, 9.514, 16.569], [9.22, 8.493, 17.979], [1.836, 2.385, 13.997], [10.1, 4.291, 15.747], [4.427, 8.872, 17.705], [8.378, 2.518, 12.334], [8.022, 6.048, 16.853], [2.664, 6.119, 14.911], [3.538, 9.676, 16.538], [0.741, 5.746, 20.163], [9.426, 2.402, 13.746], [3.118, 3.03, 15.34], [0.191, 7.657, 17.775], [5.676, 3.841, 16.17], [5.8, 2.945, 19.371], [6.06, 7.866, 15.298], [8.62, 3.633, 15.295], [0.165, 0.674, 17.623], [6.849, 4.761, 17.304], [2.264, 3.509, 19.312]]}, "structure_after_r2SCAN": {"cell_angstrom": [10.5, 10.5, 29.0], "elements": "Si O Si O O O O O O Si O O O O Si Si O Si O Si O O O O Si O Si Si O O Si O O Si Si Si O O O Si O Si O O O Si Si Si Si O O O O O O O O O O O Si Si O O Si O O Si O O O O Hf O O O O O O O O O O O Hf Hf Hf O Hf O O O O O Hf Hf O O Hf O Hf O O O Hf O O O O Hf Hf O O Hf O O O O Hf Hf O O Hf Hf O O Hf O O Hf O O O Hf Hf O O O Hf O Hf O Hf O O O O O O V Ga V V O Ga O O O Ga O O Ga O V O O O O", "tags": "111010101100101011100001100001100000100110101101111001101110001000011100111121222112111212221112212122221211222122212111211211122111122112212222111111111111111111111111", "positions_angstrom": [[5.123, 9.437, 11.418], [0.092, 0.935, 10.241], [2.389, 8.63, 11.34], [9.895, 1.526, 6.074], [5.964, 2.722, 12.238], [2.95, 8.216, 5.352], [3.836, 8.671, 12.114], [3.954, 6.67, 8.777], [0.421, 1.284, 12.943], [0.159, 0.27, 11.727], [7.539, 0.433, 5.306], [5.524, 9.154, 5.277], [1.527, 7.265, 11.56], [8.316, 4.594, 7.718], [7.969, 9.267, 11.344], [4.426, 3.384, 8.6], [3.328, 2.298, 12.443], [7.228, 4.495, 8.897], [1.858, 2.796, 10.346], [0.412, 2.685, 6.617], [1.203, 8.597, 7.263], [1.874, 0.763, 8.242], [1.94, 2.366, 6.201], [7.378, 5.933, 9.642], [8.189, 6.114, 11.038], [10.326, 4.081, 6.052], [7.068, 9.426, 5.747], [8.041, 10.284, 8.347], [0.317, 2.795, 8.246], [5.318, 8.664, 9.992], [3.131, 3.375, 11.165], [9.375, 7.399, 7.298], [2.1, 6.208, 6.846], [9.219, 7.242, 5.68], [4.06, 9.236, 6.007], [2.875, 1.327, 7.052], [3.316, 4.775, 11.926], [3.12, 4.274, 8.272], [8.546, 5.795, 5.355], [7.355, 3.401, 11.69], [6.57, 9.492, 12.149], [1.636, 7.568, 6.074], [8.105, 7.664, 11.427], [5.764, 4.244, 8.247], [7.442, 3.36, 10.05], [4.864, 1.552, 12.46], [8.265, 1.59, 6.183], [4.104, 8.265, 9.0], [0.535, 6.707, 10.39], [4.395, 3.099, 10.182], [7.76, 9.976, 9.891], [0.289, 7.352, 5.147], [3.415, 0.221, 6.008], [9.797, 5.809, 10.923], [2.756, 8.774, 9.756], [9.588, 9.929, 8.011], [8.083, 1.096, 17.904], [4.759, 0.509, 11.213], [9.284, 9.935, 12.002], [7.849, 1.303, 7.761], [10.303, 8.498, 8.061], [2.657, 5.803, 8.321], [1.432, 5.855, 9.365], [7.112, 9.356, 7.379], [8.732, 4.411, 6.174], [4.313, 8.902, 7.558], [8.168, 8.371, 5.146], [1.063, 1.806, 9.29], [1.478, 9.848, 11.789], [10.445, 8.015, 9.6], [4.19, 2.051, 7.697], [7.878, 3.098, 5.681], [4.393, 5.559, 13.541], [7.479, 5.023, 12.044], [9.213, 1.033, 15.008], [6.753, 9.321, 15.1], [1.103, 3.834, 23.685], [4.871, 0.768, 13.827], [4.605, 3.834, 23.685], [1.104, 9.083, 23.686], [9.856, 1.425, 21.676], [5.587, 7.339, 16.562], [10.834, 5.89, 15.184], [8.104, 9.082, 23.685], [6.186, 4.564, 19.069], [2.92, 3.576, 17.33], [6.434, 0.831, 19.431], [4.606, 9.083, 23.685], [0.425, -0.046, 15.705], [6.355, 9.4, 21.866], [6.353, 1.427, 21.676], [9.856, 9.4, 21.865], [4.806, 4.168, 17.432], [8.016, 4.999, 19.902], [9.899, 4.657, 19.366], [2.854, 7.932, 23.256], [4.601, 6.643, 23.623], [2.142, 0.77, 14.956], [9.856, 2.683, 23.258], [5.592, 7.201, 13.655], [4.605, 5.268, 22.155], [8.107, 3.833, 23.686], [8.107, 6.641, 23.626], [4.606, 1.393, 23.632], [7.684, 0.423, 16.158], [2.854, 4.152, 21.867], [3.812, 8.049, 18.655], [4.52, 5.406, 19.912], [9.856, 4.147, 21.863], [6.355, 2.682, 23.259], [9.856, 7.932, 23.257], [9.713, 9.161, 19.184], [1.105, 6.641, 23.63], [4.606, 0.021, 22.16], [2.849, 6.678, 21.672], [7.893, 6.75, 15.177], [1.106, 1.392, 23.631], [0.681, 3.509, 14.004], [4.086, 0.987, 15.695], [2.858, 6.355, 19.47], [2.857, 1.43, 21.678], [4.553, 0.282, 19.995], [9.864, 0.852, 19.243], [2.855, 2.684, 23.26], [8.12, 0.221, 20.15], [6.04, 9.858, 17.852], [2.848, 1.299, 19.555], [6.356, 4.15, 21.868], [6.356, 6.676, 21.674], [1.747, 6.961, 16.02], [10.064, 2.802, 19.212], [1.03, 3.273, 16.522], [3.519, 1.486, 17.573], [8.106, 0.018, 22.158], [1.104, 5.27, 22.156], [1.202, 0.324, 20.017], [2.545, 5.675, 17.582], [8.105, 1.391, 23.628], [1.106, 0.02, 22.159], [1.23, 8.696, 15.348], [8.107, 5.267, 22.156], [9.858, 6.675, 21.674], [6.355, 7.933, 23.256], [2.856, 9.404, 21.868], [9.807, 4.975, 17.342], [8.278, 7.197, 18.013], [5.626, 4.492, 14.511], [6.092, 1.78, 16.002], [9.153, 9.355, 16.46], [9.6, 8.301, 17.832], [2.082, 2.348, 14.004], [10.461, 4.274, 15.674], [4.84, 8.69, 17.45], [8.549, 2.57, 12.311], [8.289, 5.867, 16.749], [3.141, 6.198, 14.798], [3.883, 9.445, 16.308], [1.119, 5.493, 20.002], [9.602, 2.428, 13.741], [3.434, 2.917, 15.274], [0.604, 7.476, 17.704], [5.959, 3.66, 16.071], [6.099, 2.708, 19.271], [6.474, 7.665, 15.04], [8.945, 3.737, 15.118], [0.483, 0.542, 17.503], [7.153, 4.563, 17.209], [2.547, 3.199, 19.212]]}, "run_times": ["melt and quench of 2 cells with the learned potential PET-MAD, 64 runs (168 atoms): 2,579 to 6,578 s each on 4 vCPUs (AMD EPYC, Intel Xeon).", "r²SCAN relaxation, 128 runs (168 atoms): 126 to 1,663 s each on 16 vCPUs (AMD EPYC, Intel Xeon).", "HSE06 single point, 4 runs (168 atoms): 616 to 1,709 s each on 16 vCPUs (AMD EPYC, Intel Xeon)."]}